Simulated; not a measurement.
{"formula": "HfZrRh2Cu2In2", "space_group": "P-4m2", "property": "electric field gradients and quadrupole couplings", "method": {"name": "r²SCAN", "program": "dft", "known_error": "In our tests on 74 crystals, 83 quadrupole couplings of various elements lay typically 10% from the measured ones, and within 25% four times in five, though small ones can be far off."}, "notes": ["The gradients are for atoms at rest. Vzz is the tensor's principal value of largest size. A coupling is the size of eQVzz/h, for the isotope's tabulated quadrupole moment Q (Stone, IAEA, INDC(NDS)-0833, 2021). A site's number counts its element's sites in the structure's order.", "Spin–orbit coupling is left out, which can move the gradients at and beside Hf and In. In our tests it moved some heavy elements' by next to nothing, and Bi's in Bi₂Se₃ by over half."], "caution": "Some of these results are doubtful; see the notes after them.", "structure": {"cell": {"a": 4.547, "c": 6.439}, "sites": [["Hf", "1a", 0, 0, 0], ["Zr", "1c", 0.5, 0.5, 0.5], ["Rh", "2g", 0, 0.5, 0.2469], ["Cu", "2g", 0, 0.5, 0.7545], ["In", "1b", 0.5, 0.5, 0], ["In", "1d", 0, 0, 0.5]], "relaxed_in": "r²SCAN", "starting_structure": "a calculated one from the Open Quantum Materials Database"}, "values": {"sites": {"Hf": {"Vzz_1e21_V_per_m2": 1.03, "asymmetry": 0.0, "isotope": "177Hf", "quadrupole_coupling_size_MHz": 84.3, "highest_NQR_line_MHz": 18.1}, "Zr": {"Vzz_1e21_V_per_m2": -0.31, "asymmetry": 0.0, "isotope": "91Zr", "quadrupole_coupling_size_MHz": 1.33, "highest_NQR_line_MHz": 0.398}, "Rh": {"Vzz_1e21_V_per_m2": 0.16, "asymmetry": 0.23}, "Cu": {"Vzz_1e21_V_per_m2": 0.27, "asymmetry": 0.93, "Vzz_axis": "at right angles to c", "isotope": "63Cu", "quadrupole_coupling_size_MHz": 1.44, "highest_NQR_line_MHz": 0.816}, "In1": {"Vzz_1e21_V_per_m2": -0.7, "asymmetry": 0.0, "isotope": "115In", "quadrupole_coupling_size_MHz": 13.0, "highest_NQR_line_MHz": 2.17}, "In2": {"Vzz_1e21_V_per_m2": 0.82, "asymmetry": 0.0, "isotope": "115In", "quadrupole_coupling_size_MHz": 15.3, "highest_NQR_line_MHz": 2.55}}}, "ground_state": {"method": "r²SCAN", "program": "dft", "energy_above_hull_meV_per_atom": 67, "magnetic_order": "none"}, "notes_on_the_results": {"notes": ["By Löwdin's projections, Cu's d orbitals hold 9.70 electrons, and dxy + dx²−y² − (dxz + dyz)/2 − dz² is 0.00, with z along the axis of Vzz. These counts move charge from anions to cations, so they compare only between sites with like neighbours, and to about 0.03 electron. A positive imbalance makes Vzz more positive, but uneven p orbitals, which aren't counted, often outweigh it.", "At Hf, Zr, Rh, In1 and In2, a coarser mesh of k-points may change the gradient by up to a quarter, or by 0.04 × 10²¹ V/m² where it is small.", "Where the asymmetry is near 1, Vzz's sign and axis say little."]}, "run_times": {"this_property": ["r²SCAN single point with electric field gradients (8 atoms, 2,916 k-points): 28 s on 16 vCPUs (AMD EPYC).", "r²SCAN single point with electric field gradients (8 atoms, 1,372 k-points): 61 s on 4 vCPUs (AMD EPYC).", "r²SCAN single point (8 atoms, 640 k-points): 40 s on 4 vCPUs (AMD EPYC).", "Together these used 14 vCPU-minutes."]}}